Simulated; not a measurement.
{"series": "AlN with 6 Li on cation sites and 12 X on cation sites, in a cell of 48 formula units, stress-free", "what_changes": "the element X", "about": "These values are gathered from the members' own records, and the series may have further members that aren't given here. A pair of members is compared in the methods that have both. The methods disagree on it if two put it in opposite orders, each by more than any stated margin, and it's otherwise too close to tell if one is within that margin. Signs are counted likewise. A percentage is null where the mean size is within the margin. Agreement between methods doesn't show that they're right.", "quantities": [{"quantity": "the rock salt phase's energy over the wurtzite phase's, in meV per formula unit", "methods_and_checks": ["DFT, from structures that the learned potential PET-MAD proposed. Each semilocal functional has its own relaxations, and any other method is a single point on those of r²SCAN+rVV10. Rock salt's cations are always quasi-random. The nearest checks against measurements follow, for r²SCAN+rVV10. The dopant's share past which rock salt is lower than wurtzite, against where it first appears in films: 33% off on 4 values (mark 25%). This missed our marks. It's 49% against 35 to 40% in AlScN, 37% against 58% in ZnMgO, and 19% against 30% in AlCrN."], "members": [{"member": "Hf", "r²SCAN+rVV10": 67.5, "r²SCAN": 110.1, "PBEsol": 4.5, "LDA": -10.0, "HSE06": 74.3}, {"member": "Si", "r²SCAN+rVV10": 344.1, "r²SCAN": 384.2, "PBEsol": 236.0, "LDA": 220.2, "HSE06": 331.2}], "agreement": {"margin": 2.0, "all methods": {"on_each_member's_sign": {"agree": 1, "disagree": 1}, "on_each_pair's_order": {"agree": 1, "disagree": 0}}, "r²SCAN against r²SCAN+rVV10": {"on_each_member's_sign": {"agree": 2, "disagree": 0}, "on_each_pair's_order": {"agree": 1, "disagree": 0}, "mean_difference": 41.3, "mean_absolute_difference_as_percent_of_the_mean_size": 20.1, "mean_absolute_difference_in_changes_between_members_as_percent_of_their_mean_size": 0.9}, "PBEsol against r²SCAN+rVV10": {"on_each_member's_sign": {"agree": 2, "disagree": 0}, "on_each_pair's_order": {"agree": 1, "disagree": 0}, "mean_difference": -85.6, "mean_absolute_difference_as_percent_of_the_mean_size": 41.6, "mean_absolute_difference_in_changes_between_members_as_percent_of_their_mean_size": 16.3}, "LDA against r²SCAN+rVV10": {"on_each_member's_sign": {"agree": 1, "disagree": 1}, "on_each_pair's_order": {"agree": 1, "disagree": 0}, "mean_difference": -101.0, "mean_absolute_difference_as_percent_of_the_mean_size": 48.9, "mean_absolute_difference_in_changes_between_members_as_percent_of_their_mean_size": 16.8}, "HSE06 against r²SCAN+rVV10": {"on_each_member's_sign": {"agree": 2, "disagree": 0}, "on_each_pair's_order": {"agree": 1, "disagree": 0}, "mean_difference": -3.05, "mean_absolute_difference_as_percent_of_the_mean_size": 4.8, "mean_absolute_difference_in_changes_between_members_as_percent_of_their_mean_size": 7.1}}}, {"quantity": "the wurtzite phase's gap, in eV", "methods_and_checks": ["DFT, from structures that the learned potential PET-MAD proposed. Each semilocal functional has its own relaxations, and any other method is a single point on those of r²SCAN+rVV10. The gap counts a defect's level. The nearest checks against measurements follow. The HSE06 gap, against AlScN, AlBN, AlYN and ZnMgO films: 12% off on 13 values (mark 10%); the changes are 39% off; 7 of 8 go the right way. This missed our marks."], "members": [{"member": "Hf", "r²SCAN+rVV10": 2.05, "r²SCAN": 2.08, "PBEsol": 1.68, "LDA": 1.65, "HSE06": 2.75}, {"member": "Si", "r²SCAN+rVV10": 2.92, "r²SCAN": 2.93, "PBEsol": 2.34, "LDA": 2.54, "HSE06": 3.72}], "agreement": {"margin": 0.03, "all methods": {"on_each_member's_sign": {"agree": 2, "disagree": 0}, "on_each_pair's_order": {"agree": 1, "disagree": 0}}, "r²SCAN against r²SCAN+rVV10": {"on_each_member's_sign": {"agree": 2, "disagree": 0}, "on_each_pair's_order": {"agree": 1, "disagree": 0}, "mean_difference": 0.02, "mean_absolute_difference_as_percent_of_the_mean_size": 0.8, "mean_absolute_difference_in_changes_between_members_as_percent_of_their_mean_size": 2.3}, "PBEsol against r²SCAN+rVV10": {"on_each_member's_sign": {"agree": 2, "disagree": 0}, "on_each_pair's_order": {"agree": 1, "disagree": 0}, "mean_difference": -0.475, "mean_absolute_difference_as_percent_of_the_mean_size": 19.1, "mean_absolute_difference_in_changes_between_members_as_percent_of_their_mean_size": 24.1}, "LDA against r²SCAN+rVV10": {"on_each_member's_sign": {"agree": 2, "disagree": 0}, "on_each_pair's_order": {"agree": 1, "disagree": 0}, "mean_difference": -0.39, "mean_absolute_difference_as_percent_of_the_mean_size": 15.7, "mean_absolute_difference_in_changes_between_members_as_percent_of_their_mean_size": 2.3}, "HSE06 against r²SCAN+rVV10": {"on_each_member's_sign": {"agree": 2, "disagree": 0}, "on_each_pair's_order": {"agree": 1, "disagree": 0}, "mean_difference": 0.75, "mean_absolute_difference_as_percent_of_the_mean_size": 30.2, "mean_absolute_difference_in_changes_between_members_as_percent_of_their_mean_size": 11.5}}}, {"quantity": "the barrier to uniform reversal by the layered hexagonal structure, in meV per formula unit", "methods_and_checks": ["DFT, from structures that the learned potential PET-MAD proposed. Each semilocal functional has its own relaxations, and any other method is a single point on those of r²SCAN+rVV10. A barrier is its top over the starting state, so it leaves out the larger climb from any lower structure on the way. Barriers have no measured values. The nearest checks against measurements follow, for r²SCAN+rVV10. The steepest slope of a uniform reversal's energy against its polarisation, in stress-free cells, against alloy films' coercive fields: 4.0 times as large on 9 values (mark 50%). This missed our marks. In clamped AlScN it's 6 times. Films switch by nuclei and moving walls. That slope's relative changes, against those of coercive fields: the changes are 39% off; 12 of 14 go the right way. This met our marks."], "members": [{"member": "Hf", "r²SCAN+rVV10": 40.6, "r²SCAN": 47.4, "PBEsol": 21.8, "LDA": 19.3, "HSE06": 38.1}, {"member": "Si", "r²SCAN+rVV10": 229.8, "r²SCAN": 238.7, "PBEsol": 189.0, "LDA": 185.7, "HSE06": 224.2}], "agreement": {"margin": 2.0, "all methods": {"on_each_member's_sign": {"agree": 2, "disagree": 0}, "on_each_pair's_order": {"agree": 1, "disagree": 0}}, "r²SCAN against r²SCAN+rVV10": {"on_each_member's_sign": {"agree": 2, "disagree": 0}, "on_each_pair's_order": {"agree": 1, "disagree": 0}, "mean_difference": 7.85, "mean_absolute_difference_as_percent_of_the_mean_size": 5.8, "mean_absolute_difference_in_changes_between_members_as_percent_of_their_mean_size": 1.1}, "PBEsol against r²SCAN+rVV10": {"on_each_member's_sign": {"agree": 2, "disagree": 0}, "on_each_pair's_order": {"agree": 1, "disagree": 0}, "mean_difference": -29.8, "mean_absolute_difference_as_percent_of_the_mean_size": 22.0, "mean_absolute_difference_in_changes_between_members_as_percent_of_their_mean_size": 11.6}, "LDA against r²SCAN+rVV10": {"on_each_member's_sign": {"agree": 2, "disagree": 0}, "on_each_pair's_order": {"agree": 1, "disagree": 0}, "mean_difference": -32.7, "mean_absolute_difference_as_percent_of_the_mean_size": 24.2, "mean_absolute_difference_in_changes_between_members_as_percent_of_their_mean_size": 12.1}, "HSE06 against r²SCAN+rVV10": {"on_each_member's_sign": {"agree": 2, "disagree": 0}, "on_each_pair's_order": {"agree": 1, "disagree": 0}, "mean_difference": -4.05, "mean_absolute_difference_as_percent_of_the_mean_size": 3.0, "mean_absolute_difference_in_changes_between_members_as_percent_of_their_mean_size": 1.6}}}, {"quantity": "the barrier on the lowest free path found, in meV per formula unit", "methods_and_checks": ["DFT, from structures that the learned potential PET-MAD proposed. Each semilocal functional has its own relaxations, and any other method is a single point on those of r²SCAN+rVV10. A barrier is its top over the starting state, so it leaves out the larger climb from any lower structure on the way. On a free path the rows of atoms needn't reverse in step, so its barrier depends on the cell's size. The main method is r²SCAN+rVV10. The other methods have only the saddle that is highest in the main one. Barriers have no measured values. The nearest checks against measurements follow, for r²SCAN+rVV10. The steepest slope of a uniform reversal's energy against its polarisation, in stress-free cells, against alloy films' coercive fields: 4.0 times as large on 9 values (mark 50%). This missed our marks. In clamped AlScN it's 6 times. Films switch by nuclei and moving walls. That slope's relative changes, against those of coercive fields: the changes are 39% off; 12 of 14 go the right way. This met our marks."], "members": [{"member": "Hf", "r²SCAN+rVV10": 35.2, "r²SCAN": 41.2, "PBEsol": 18.5, "LDA": 16.4, "HSE06": 32.3}, {"member": "Si", "r²SCAN+rVV10": 87.5, "r²SCAN": 83.9, "PBEsol": 85.1, "LDA": 88.6, "HSE06": 84.6}], "agreement": {"margin": 2.0, "all methods": {"on_each_member's_sign": {"agree": 2, "disagree": 0}, "on_each_pair's_order": {"agree": 1, "disagree": 0}}, "r²SCAN against r²SCAN+rVV10": {"on_each_member's_sign": {"agree": 2, "disagree": 0}, "on_each_pair's_order": {"agree": 1, "disagree": 0}, "mean_difference": 1.2, "mean_absolute_difference_as_percent_of_the_mean_size": 7.8, "mean_absolute_difference_in_changes_between_members_as_percent_of_their_mean_size": 18.4}, "PBEsol against r²SCAN+rVV10": {"on_each_member's_sign": {"agree": 2, "disagree": 0}, "on_each_pair's_order": {"agree": 1, "disagree": 0}, "mean_difference": -9.55, "mean_absolute_difference_as_percent_of_the_mean_size": 15.6, "mean_absolute_difference_in_changes_between_members_as_percent_of_their_mean_size": 27.3}, "LDA against r²SCAN+rVV10": {"on_each_member's_sign": {"agree": 2, "disagree": 0}, "on_each_pair's_order": {"agree": 1, "disagree": 0}, "mean_difference": -8.85, "mean_absolute_difference_as_percent_of_the_mean_size": 16.2, "mean_absolute_difference_in_changes_between_members_as_percent_of_their_mean_size": 38.0}, "HSE06 against r²SCAN+rVV10": {"on_each_member's_sign": {"agree": 2, "disagree": 0}, "on_each_pair's_order": {"agree": 1, "disagree": 0}, "mean_difference": -2.9, "mean_absolute_difference_as_percent_of_the_mean_size": 4.7, "mean_absolute_difference_in_changes_between_members_as_percent_of_their_mean_size": 0.0}}}, {"quantity": "the polarisation that reverses by the layered hexagonal structure, in μC/cm²", "methods_and_checks": ["DFT, from structures that the learned potential PET-MAD proposed. Each semilocal functional has its own relaxations, and any other method is a single point on those of r²SCAN+rVV10. The nearest checks against measurements follow, for r²SCAN+rVV10. The polarisation, against the remanent one of AlScN, AlBN, AlYN, AlGdN, GaScN and ZnMgO films: 7% off on 15 values (mark 10%); the changes are 37% off; 6 of 6 go the right way. This met our marks."], "members": [{"member": "Hf", "r²SCAN+rVV10": 101.3, "r²SCAN": 103.0, "PBEsol": 96.2, "LDA": 95.3}, {"member": "Si", "r²SCAN+rVV10": 139.8, "r²SCAN": 139.6, "PBEsol": 138.5, "LDA": 140.6}], "agreement": {"margin": 0.3, "all methods": {"on_each_member's_sign": {"agree": 2, "disagree": 0}, "on_each_pair's_order": {"agree": 1, "disagree": 0}}, "r²SCAN against r²SCAN+rVV10": {"on_each_member's_sign": {"agree": 2, "disagree": 0}, "on_each_pair's_order": {"agree": 1, "disagree": 0}, "mean_difference": 0.75, "mean_absolute_difference_as_percent_of_the_mean_size": 0.8, "mean_absolute_difference_in_changes_between_members_as_percent_of_their_mean_size": 4.9}, "PBEsol against r²SCAN+rVV10": {"on_each_member's_sign": {"agree": 2, "disagree": 0}, "on_each_pair's_order": {"agree": 1, "disagree": 0}, "mean_difference": -3.2, "mean_absolute_difference_as_percent_of_the_mean_size": 2.7, "mean_absolute_difference_in_changes_between_members_as_percent_of_their_mean_size": 9.9}, "LDA against r²SCAN+rVV10": {"on_each_member's_sign": {"agree": 2, "disagree": 0}, "on_each_pair's_order": {"agree": 1, "disagree": 0}, "mean_difference": -2.6, "mean_absolute_difference_as_percent_of_the_mean_size": 2.8, "mean_absolute_difference_in_changes_between_members_as_percent_of_their_mean_size": 17.7}}}]}